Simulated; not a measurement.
{"formula": "Sr3RhAg2", "space_group": "Pnma", "property": "relaxed structure and formation energy", "method": {"name": "r²SCAN", "program": "dft", "known_error": "On alloys and other crystals with few anions or none in our tests, it missed measured formation enthalpies by 0.05 eV per atom and volumes by 1.5% on average. Its competing phases and elements may have used any of our builds. Put on one zero, their energies agreed within 0.13 meV per atom in nine of ten, but about one magnetic run in fifty ended in another state."}, "notes": ["A learned potential took the relaxation's first steps, and DFT finished it. No distortion of lower symmetry was looked for, except any that an order of spins or orbitals brings, so the crystal may be unstable against one.", "The hull is built from a list of measured and predicted phases of these elements, in the same method. Most of those were relaxed by a learned potential and then loosely by DFT, which in a few left the potential's cell as it was.", "In our tests the cohesive energies of 22 transition metals missed by 0.4 eV per atom on average, and a compound carries its elements' errors in proportion.", "The states at the Fermi level are averaged over about 0.1 eV.", "A label such as Sr1 counts that element's sites, in the structure's order.", "The formation energy is relative to fcc Sr (ferromagnetic in r²SCAN, unlike the real metal; the moments lower that metal by about 8 meV per Sr atom), fcc Rh and fcc Ag.", "Our list of phases has no other structure of this formula, so none was compared."], "structure": {"cell": {"a": 12.766, "b": 4.489, "c": 12.638}, "sites": [["Sr", "4c", 0.0503, 0.25, 0.13], ["Sr", "4c", 0.2305, 0.25, 0.7952], ["Sr", "4c", 0.3873, 0.25, 0.0492], ["Rh", "4c", 0.1245, 0.25, 0.3707], ["Ag", "4c", 0.3006, 0.25, 0.4932], ["Ag", "4c", 0.4859, 0.25, 0.811]], "relaxed_in": "r²SCAN", "before_relaxation": {"source": "a calculated one from the Alexandria database", "space_group": "Pnma", "cell": {"a": 12.805, "b": 4.571, "c": 12.55}, "sites": [["Sr", "4c", 0.0501, 0.25, 0.1293], ["Sr", "4c", 0.231, 0.25, 0.7944], ["Sr", "4c", 0.3875, 0.25, 0.0499], ["Rh", "4c", 0.125, 0.25, 0.3707], ["Ag", "4c", 0.3026, 0.25, 0.4954], ["Ag", "4c", 0.4868, 0.25, 0.8096]]}}, "values": {"formation_energy_eV_per_atom": -0.258, "energy_above_hull_meV_per_atom": 16, "cohesive_energy_eV_per_atom": 3.02, "band_gap_eV": 0.0, "states_at_fermi_level_per_eV_per_atom": 0.65, "unenhanced_sommerfeld_coefficient_mJ_per_K2_per_mol_of_atoms": 1.54, "density_g_per_cm3": 5.33, "volume_Å3_per_atom": 30.18, "magnetic_order": "none", "dimensions_of_bonding": 3, "is_polar": false, "nearest_neighbours_Å": {"Rh–Ag": 2.73, "Sr–Rh": 3.06}, "neighbours": {"Sr1": "1 Rh at 3.19 Å and 5 Ag (2 at 3.24, 2 at 3.41 and 1 at 3.55 Å)", "Sr2": "2 Rh at 3.06 Å, 5 Ag (4 at 3.27 to 3.40 and 1 at 3.92 Å) and 5 Sr (1 at 3.78, 2 at 4.12 and 2 at 4.15 Å)", "Sr3": "3 Rh at 3.19 Å, 5 Ag (1 at 3.26, 2 at 3.28 and 2 at 3.36 Å) and 5 Sr (1 at 3.78, 2 at 3.86 and 2 at 4.12 Å)", "Rh": "3 Ag (1 at 2.73 and 2 at 2.76 Å) and 6 Sr (2 at 3.06 and 4 at 3.19 Å)", "Ag1": "1 Rh at 2.73 Å and 8 Sr at 3.36 to 3.92 Å", "Ag2": "2 Rh at 2.76 Å (109° apart) and 7 Sr at 3.24 to 3.40 Å"}, "lowest_mixture_of_other_formulas": [{"formula": "SrAg", "space_group": "Pnma", "share_of_atoms": 0.611, "formation_energy_eV_per_atom": -0.289, "structure_is_from": "the Materials Project"}, {"formula": "Sr5Rh2Ag", "space_group": "I4/mcm", "share_of_atoms": 0.222, "formation_energy_eV_per_atom": -0.232, "structure_is_by_analogy": true}, {"formula": "SrRh2", "space_group": "Fd-3m", "share_of_atoms": 0.167, "formation_energy_eV_per_atom": -0.278, "structure_is_from": "the Materials Project"}], "energy_above_that_mixture_meV_per_atom": 16}, "notes_on_the_results": {"notes": ["No lower state came from starting with parallel or opposed spins."]}, "run_times": {"relaxation_and_ground_state": ["The learned potential PET-MAD, first guess at the structure, which DFT may not use (24 atoms): 12 s on 4 vCPUs (AMD EPYC).", "r²SCAN single point, 2 runs (24 atoms): 59 s (48 k-points, light settings) and 1.8 min (12 k-points, spin-polarised) on 4 vCPUs (Intel Xeon).", "r²SCAN single point, 9 runs: from 25 s (24 atoms, 48 k-points, spin-polarised, light settings) to 87 s (48 atoms, 24 k-points, spin-polarised, light settings) on 16 vCPUs (Intel Xeon), summing to 7.5 min.", "r²SCAN relaxation (24 atoms, 72 k-points, 5 steps): 45 s on 16 vCPUs (Intel Xeon).", "r²SCAN single point with band energies (24 atoms, 84 k-points, bands at 81 k-points): 87 s on 16 vCPUs (Intel Xeon).", "Together these used 2.8 vCPU-hours."]}}